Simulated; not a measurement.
{"formula": "Zr3ZnS", "space_group": "Cmcm", "property": "Bader charges", "method": {"name": "r²SCAN, with Bader's analysis of the density", "program": "our DFT code", "known_error": "In our tests on over 100 crystals, our DFT code's and VASP's mean charges of an element differed by 0.01 e in the median, and by about 0.3 e at most, in perchlorates, where our DFT code's match a calculation with all the electrons."}, "notes": ["A Bader charge is not an oxidation state: in a salt it's usually smaller, and in an alloy it also counts how the atoms share the space.", "Our own script averages the atoms' charges, and gives any maximum of the density on a bond between two like atoms of a non-metal or metalloid to those atoms.", "Electrons between the atoms, as in an electride, count as an atom's unless the density has a maximum there."], "structure": {"cell": {"a": 3.58, "b": 11.689, "c": 9.414}, "sites": [["Zr", "4c", 0, 0.0637, 0.25], ["Zr", "8f", 0, 0.3553, 0.0637], ["Zn", "4c", 0, 0.7434, 0.25], ["S", "4a", 0, 0, 0]], "relaxed_in": "r²SCAN", "starting_structure": "a calculated one from the Open Quantum Materials Database"}, "values": {"mean_charges_e": {"Zr": 1.16, "Zn": -1.65, "S": -1.83}, "mean_basin_volumes_Å3": {"Zr": 17.8, "Zn": 24.1, "S": 20.9}}, "ground_state": {"method": "r²SCAN", "program": "our DFT code", "energy_above_hull_meV_per_atom": 8, "magnetic_order": "none"}, "run_times": {"this_property": ["Our DFT code, r²SCAN single point with Bader charges (10 atoms, 450 k-points): 44 s on 4 vCPUs (AMD EPYC)."]}}